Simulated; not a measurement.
{"material": "amorphous Ge₂₈Sn₆Te₄₅Se₂₁", "nominal_atomic_percent": {"Ge": 28.0, "Se": 21.0, "Sn": 6.0, "Te": 45.0}, "how_its_cells_were_made": "A learned potential (a NEP) cooled 6 melts of about 100 atoms (starting temperature 1200 K) at 0.7 K/ps, under 0.3 GPa, and another, PET-MAD, annealed them. VASP, in r²SCAN+rVV10 without spin, then relaxed each glass's atoms and volume at 0 K. The melts were cooled under a load, which was chosen to bring six trial glasses near their measured densities. So fast a quench leaves more disorder than a real glass has, and the composition may really crystallise or unmix.", "cell": "Number 5 of 6. One cell's values scatter about the glass's.", "atoms_in_the_cell": {"Ge": 28, "Se": 21, "Sn": 6, "Te": 45}, "structure": {"method": "A learned potential's quench, last relaxed in r²SCAN+rVV10 by our DFT code.", "cubic_cell_side_angstrom": 14.781, "positions_angstrom": {"Ge": [[1.85, 12.58, 0.93], [1.79, 6.75, 5.19], [5.15, 6.26, 3.8], [9.9, 0.35, 12.37], [0.84, 8.66, 8.25], [14.65, 10.96, 8.09], [5.22, 11.23, 0.15], [5.27, 9.69, 12.0], [8.77, 9.1, 7.69], [14.02, 2.57, 13.0], [10.53, 2.89, 12.12], [13.32, 5.4, 4.23], [6.38, 1.75, 14.16], [4.02, 12.86, 3.61], [8.29, 8.82, 13.03], [13.66, 2.01, 10.61], [4.45, 4.39, 0.43], [12.53, 10.37, 1.01], [4.66, 0.71, 0.85], [9.0, 2.91, 6.76], [12.5, 1.98, 1.45], [4.21, 13.94, 6.98], [1.53, 2.21, 4.91], [8.2, 5.85, 9.3], [5.85, 1.23, 8.46], [0.54, 13.41, 10.76], [2.26, 1.54, 9.36], [5.62, 6.97, 10.18]], "Se": [[10.55, 8.7, 6.14], [13.07, 12.63, 1.4], [2.08, 0.32, 11.39], [11.76, 3.36, 10.08], [2.89, 6.67, 3.11], [3.47, 10.19, 13.39], [1.71, 11.9, 9.36], [3.59, 13.8, 14.35], [0.22, 12.22, 12.79], [6.09, 7.48, 12.67], [12.08, 3.76, 13.85], [0.58, 3.23, 9.45], [3.4, 2.62, 1.68], [5.17, 3.53, 13.15], [13.87, 1.67, 5.48], [1.11, 3.98, 12.97], [11.44, 9.23, 2.73], [4.3, 2.76, 9.48], [5.16, 13.81, 9.16], [4.81, 9.27, 9.74], [4.22, 11.91, 5.79]], "Sn": [[12.69, 13.47, 13.63], [13.71, 9.88, 11.92], [9.03, 6.59, 4.93], [0.78, 5.31, 0.34], [13.39, 4.22, 6.8], [11.08, 11.04, 4.76]], "Te": [[8.49, 11.53, 1.41], [3.19, 6.59, 14.56], [10.61, 3.16, 3.46], [8.9, 11.97, 10.42], [3.57, 10.68, 2.27], [6.76, 7.56, 6.98], [10.32, 5.13, 7.21], [10.36, 14.73, 4.01], [6.52, 5.47, 1.67], [7.69, 3.53, 4.54], [7.2, 9.14, 0.87], [5.79, 0.89, 5.88], [2.95, 8.42, 6.79], [1.43, 7.83, 10.81], [1.59, 4.5, 6.54], [13.49, 7.13, 7.81], [8.58, 4.8, 11.99], [10.18, 0.55, 6.66], [13.5, 7.04, 14.44], [14.58, 0.73, 14.72], [11.17, 5.83, 2.8], [9.44, 8.13, 10.02], [5.07, 4.37, 5.56], [14.45, 11.66, 5.72], [13.07, 14.36, 9.85], [6.15, 8.65, 4.45], [3.23, 5.75, 10.23], [1.76, 0.19, 7.15], [7.23, 0.51, 12.08], [11.23, 10.32, 13.49], [13.23, 0.03, 3.55], [6.04, 14.34, 2.77], [14.76, 3.75, 2.59], [0.09, 9.32, 0.45], [10.0, 6.73, 13.34], [10.02, 0.38, 0.31], [13.75, 6.44, 10.57], [12.46, 10.99, 9.48], [8.36, 2.55, 0.92], [8.13, 2.22, 9.21], [8.12, 11.69, 4.14], [8.05, 11.6, 7.84], [1.89, 14.24, 3.12], [14.33, 7.82, 4.43], [6.8, 11.87, 12.27]]}}, "density": {"method": "The volume that VASP's r²SCAN+rVV10 gave after the learned potential's quench.", "known_error": "It was about 4% under the measured density in 32 chalcogenide glasses and films.", "g_per_cm3": 5.22}, "thermal_conductivity": {"method": "Calculated by the harmonic theory of Allen and Feldman, in r²SCAN+rVV10 without spin, by our plane-wave PAW DFT code. That relaxed the cell's atoms again at its volume, to 0.003 eV/Å, and found its force constants by perturbation theory, at 300 eV and Γ. They were interpolated to 4×4×4 wavevectors, with the long-ranged forces of the Born charges. A mode's diffusivity sums its couplings to the others by the heat flux, and we gave that sum's delta function a Gaussian's standard deviation of 0.3 meV, which is four spacings of the lower half of the modes. The modes have Bose–Einstein statistics, and the structure is frozen at every temperature. Anharmonicity, the long free paths of sound waves, any electrons' heat and a film's interfaces are left out.", "known_error": "It usually reads low, and it failed its check on changes. For about 35 chalcogenide glasses and films at room temperature, it gave a median of about 0.75 of the measured value, and 0.6 to 1.15 for eight in ten. Most bulk selenides read about 0.7, as did Ge₂Sb₂Te₅, the best-measured film, while one laboratory's films and two Te-rich glasses mostly read high. It followed the changes among bulk Ge–Ga–Se glasses, but among like tellurides it did worse than assuming none. Other temperatures are unchecked, and many such glasses soften or crystallise below 600 K.", "cautions": ["Some of these results are doubtful; see the notes after them."], "at_300_k_w_per_m_k": 0.141, "along_x_y_and_z_at_300_k_w_per_m_k": [0.139, 0.144, 0.141], "by_temperature_w_per_m_k": {"100 K": 0.132, "150 K": 0.138, "200 K": 0.14, "250 K": 0.141, "300 K": 0.141, "400 K": 0.142, "500 K": 0.142, "600 K": 0.142}, "notes_on_the_results": {"cautions": ["In this cell, some interpolated modes away from Γ are imaginary, and are left out."]}}, "dielectric_response": {"method": "Perturbation theory in r²SCAN+rVV10 by our DFT code, on one shifted k-point, with the ions' part from the harmonic modes at Γ. One soft mode can dominate that part in a cell.", "known_error": "These weren't checked against measurements, and defect levels in a quenched cell's gap can inflate them. In 99 chalcogenide cells the electronic constant was a median 6% above that of a method in VASP, and the static one 9%. In this cell, the program warned that the k-points may be too few for this response.", "electronic_dielectric_constant": 14.0, "static_dielectric_constant": 35.0, "mean_born_charges_e": {"Ge": 2.3, "Se": -1.92, "Sn": 3.09, "Te": -0.95}}, "run_times": ["r²SCAN+rVV10 relaxation, perturbation theory with a field and Allen–Feldman sums in our DFT code (100 atoms): 2,679 s on 16 vCPUs (AMD EPYC)."]}